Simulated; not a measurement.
{"formula": "HfCoSb", "space_group": "F-43m", "property": "relaxed structure and ground state", "method": {"name": "MS2", "program": "VASP 6.6.1", "in_general": "The crystal is relaxed with density functional theory in VASP, a plane-wave PAW code, using MS2, a meta-GGA functional, with spin. DFT starts from a learned potential's guess (PET-MAD or PET-OMat) where that lies near the starting structure, and from the starting structure too where the guess goes far. A few collinear magnetic orders are tried wherever a moment survives, and the relaxation keeps the starting symmetry unless such an order lowers it. All this is at 0 K, for perfectly ordered crystals, without zero-point energy, spin–orbit coupling, a Hubbard U or long-range dispersion forces. VASP gives the energies, forces and stresses, and our own optimiser moves the atoms and the cell, with the stress corrected for the finite cutoff. In our tests, runs on one structure settled in states up to 0.17 eV per atom apart, and volumes were up to 8% too small."}, "structure": {"cell": {"a": 5.991}, "sites": [["Hf", "4a", 0, 0, 0], ["Co", "4c", 0.25, 0.25, 0.25], ["Sb", "4b", 0.5, 0.5, 0.5]], "relaxed_in": "MS2", "starting_structure": "a calculated one from the Open Quantum Materials Database", "before_relaxation": {"space_group": "F-43m", "cell": {"a": 6.026}, "sites": [["Hf", "4a", 0, 0, 0], ["Co", "4c", 0.25, 0.25, 0.25], ["Sb", "4b", 0.5, 0.5, 0.5]]}}, "values": {"volume_Å3_per_atom": 17.92, "density_g_per_cm3": 11.09, "formation_energy_eV_per_atom": -0.647, "band_gap_eV": 1.17, "least_direct_gap_eV": 1.95, "magnetic_order": "none"}, "notes_on_the_results": {"notes": ["Relaxed HfCoSb: space group F-43m, 3 atoms in the primitive cell, 17.92 Å³ per atom, 11.09 g/cm³", "Neighbours: Hf has 4 Co at 2.59 Å and 6 Sb at 3.00 Å. Co has 4 Sb at 2.59 Å and 4 Hf at 2.59 Å. Sb has 4 Co at 2.59 Å and 6 Hf at 3.00 Å.", "Formation energy: −0.647 eV per atom, from hcp Hf (space group P6_3/mmc), ferromagnetic fcc Co (space group Fm-3m, not its usual form) and rhombohedral Sb (space group R-3m).", "Magnetism: no moments survive from a start with parallel spins.", "Band gap (MS2): 1.17 eV, indirect, from L to X. The least direct gap is 1.95 eV, at a point near k = (0.99, 0.11, 0). Here k is in the reciprocal axes of the conventional cell."]}, "run_times": {"this_calculation": ["The learned potential PET-OMat, first guess at the structure, which DFT may not use (3 atoms): 12 s on 4 vCPUs (AMD EPYC).", "VASP, MS2 single point, 2 runs (3 atoms): 2.1 min (7×7×7 k-mesh) and 2.7 min (5×5×5 k-mesh, spin-polarised, light settings) on 4 vCPUs (AMD EPYC).", "The learned potential PET-OMat, finite-difference Hessian to precondition DFT's relaxation (3 atoms): 8 s on 4 vCPUs (AMD EPYC).", "VASP, MS2 relaxation (3 atoms, 5×5×5 k-mesh, 3 steps): 3.8 min on 4 vCPUs (AMD EPYC).", "VASP, MS2 single point with band energies (3 atoms, 6×6×6 k-mesh, bands at 122 k-points): 6.1 min on 4 vCPUs (AMD EPYC).", "Together these used 60 vCPU-minutes."]}}